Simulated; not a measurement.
{"formula": "SrCu2S2", "space_group": "Pnma", "property": "surface energy and band edges", "of": {"face": "(2 1 0)", "termination": "Cu, with Cu at 0.13 Å and Sr at 0.44 Å beneath it as cut"}, "method": {"name": "r²SCAN on a slab, with HSE06 for the band edges that are marked so", "program": "our DFT code", "known_error": "In our tests on ten faces, ionisation energies were on average 0.4 eV off in HSE06 and 0.8 in r²SCAN, and up to 1.1 and 1.7 too low (MgO), and seven faces' affinities 0.3 and 0.4 eV off on average, and up to 0.9 and 1.2; the surface energy is untested."}, "notes": ["The slab is bare and stoichiometric. A learned potential (PET-OMat) chose its cut and starting positions, from which r²SCAN relaxed it, with its middle held. A reconstruction may have been missed.", "The remaining notes are on the crystal's structure and ground state.", "r²SCAN puts Cu's and Ag's filled d levels too high, so such a compound's gap is typically 0.6 to 1.1 eV too narrow, and can close."], "structure": {"cell": {"a": 9.212, "b": 3.893, "c": 10.034}, "sites": [["Sr", "4c", 0.249, 0.25, 0.1843], ["Cu", "4c", 0.0536, 0.25, 0.9005], ["Cu", "4c", 0.0757, 0.25, 0.4557], ["S", "4c", 0.3298, 0.25, 0.4692], ["S", "4c", 0.4812, 0.25, 0.8228]], "relaxed_in": "r²SCAN", "starting_structure": "a calculated one from the Open Quantum Materials Database", "slab": {"atoms": 120, "thickness_A": 17.8, "surface_cell": {"a": 10.03, "b": 12.06, "gamma": 90.0}}}, "values": {"surface_energy_J_per_m2": 0.62, "ionisation_energy_eV": 3.96, "electron_affinity_eV": 2.77, "ionisation_energy_hse06_eV": 4.54, "electron_affinity_hse06_eV": 2.56, "gap_at_face_eV": 1.19, "tensile_surface_stress_averaged_over_directions_N_per_m": 0.5, "outer_atoms_move_out_from_slab_middle_A": {"Cu": -0.6}}, "ground_state": {"method": "r²SCAN", "program": "our DFT code", "energy_above_hull_meV_per_atom": 12, "magnetic_order": "none"}, "notes_on_the_results": {"notes": ["The cut breaks 9.9 Cu–S (2.33 to 2.42 Å) and 9.9 Sr–S (3.00 to 3.20 Å) bonds per nm², besides 1.7 Cu–Cu (2.56 Å) contacts, for the two new faces together.", "Another cut of this face gives 0.66 J/m².", "The remaining notes are on the crystal's structure and ground state.", "An estimate puts this formula's other structure higher. It rests on a stored DFT result in VASP's r²SCAN+rVV10, shifted by a fit to the scale of our DFT code's r²SCAN. Only the shift depends on a structure that a learned potential relaxed."]}, "run_times": {"this_property": ["The learned potential PET-OMat, first guess at the structure, which DFT may not use (20 atoms): 8 s on 4 vCPUs (AMD EPYC).", "The learned potential PET-OMat, screening and relaxations of candidate slabs, 3 runs (at most 128 atoms): from 97 s (1 face) to 13 min (14 faces) on 16 vCPUs (AMD EPYC), summing to 17 min.", "Our DFT code, r²SCAN relaxation in a fixed cell, 10 runs (cell with vacuum): from 24 s to 1.9 min (both of those: 40 atoms, 10 k-points, 5 steps) on 16 vCPUs, summing to 11 min.", "Our DFT code, r²SCAN single point, 14 runs (cell with vacuum): from 19 s (80 atoms, 2 k-points) to 93 s (60 atoms, 12 k-points) on 16 vCPUs, summing to 10 min.", "Our DFT code, r²SCAN single point, 6 runs: from 13 s (20 atoms, 36 k-points) to 56 s (40 atoms, 10 k-points, cell with vacuum) on 4 vCPUs, summing to 3.5 min.", "Our DFT code, r²SCAN single point with band energies, 5 runs (cell with vacuum): from 2.0 min (60 atoms, 32 k-points, bands at 21 k-points) to 2.8 min (120 atoms, 4 k-points, bands at 12 k-points) on 16 vCPUs (AMD EPYC), summing to 12 min.", "Our DFT code, r²SCAN single point with band energies, 2 runs (20 atoms, bands at 1 k-point): 12 s (24 k-points) and 17 s (63 k-points) on 4 vCPUs (AMD EPYC).", "Our DFT code, HSE06 single point, 6 runs: from 35 s (20 atoms, 63 k-points) to 2.5 min (80 atoms, 2 k-points, cell with vacuum) on 16 vCPUs (AMD EPYC), summing to 12 min.", "Together these used 17 vCPU-hours.", "These runs were for 5 cuts of its faces together."]}}